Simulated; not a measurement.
{"formula": "La4Ag3", "space_group": "I4/mmm", "property": "plasma frequency and Fermi velocity", "method": {"name": "r²SCAN", "program": "The DFT code and BoltzTraP2 26.3.1", "known_error": "In our tests on 28 metals, its plasma frequencies missed the measured ones by 13% in the median and were mostly too high, most of all in the magnets Fe and FeSn, at 1.7 and 2.6 times the measured."}, "notes": ["BoltzTraP2 interpolated the bands from 273 irreducible k-points. The sums over the Fermi surface are at 300 K, without spin–orbit coupling. The plasma frequency is Drude's, unscreened. All electrons are taken to have one mean free path λ, which isn't calculated. Correlations that make electrons heavier are left out.", "These are the figures of the magnetic order that is given, and can change much with that order.", "The remaining notes are on the crystal's structure and ground state.", "r²SCAN can give a metal moments that are too large, or that the real one lacks, and can choose the wrong order."], "values": {"plasma_frequency_eV": 3.29, "rms_fermi_velocity_1e5_m_per_s": 3.81, "resistivity_times_mean_free_path_1e-16_ohm_m2": 19.3, "lowest_plasma_frequency_eV": 2.61, "highest_plasma_frequency_eV": 3.59, "resistivity_times_mean_free_path_along_best_axis_1e-16_ohm_m2": 16.0, "resistivity_times_mean_free_path_along_worst_axis_1e-16_ohm_m2": 33.0, "spin_polarisation_of_current_percent": -7}, "structure": {"cell": {"a": 3.853, "c": 27.975}, "sites": [["La", "4e", 0, 0, 0.1624], ["La", "4e", 0, 0, 0.4333], ["Ag", "2a", 0, 0, 0], ["Ag", "4e", 0, 0, 0.2754]], "relaxed_in": "r²SCAN", "starting_structure": "a calculated one from the Alexandria database"}, "ground_state": {"method": "r²SCAN", "program": "dft", "energy_above_hull_meV_per_atom": 62, "magnetic_order": "ferromagnetic"}, "notes_on_the_results": {"notes": ["The plasma frequency is 3.59 eV in the ab plane and 2.61 along c, with a root mean square of 3.29.", "The resistivity times λ is 16.0 × 10⁻¹⁶ Ω m² in the ab plane and 33.0 along c, with a harmonic mean of 19.3.", "The mean plasma frequency is 2.25 eV for the majority spin and 2.41 eV for the minority spin, which add in squares. In these sums the two spins have 0.45 and 0.40 states per eV and atom, with root-mean-square velocities of 3.58 and 4.06 × 10⁵ m/s. With one relaxation time, the current's spin polarisation is 7%, in favour of the minority spin."]}, "run_times": {"this_property": ["r²SCAN single point with band energies, 5 runs (7 atoms, 484 k-points, spin-polarised): from 14 s (bands at 51 k-points) to 36 s (bands at 273 k-points) on 16 vCPUs (AMD EPYC), summing to 2.2 min.", "BoltzTraP2, band interpolation and Boltzmann transport, 3 runs (7 atoms, 10 bands): from 4 s (51 irreducible k-points) to 6 s (273 irreducible k-points) on 4 vCPUs (AMD EPYC), summing to 15 s.", "Together these used 37 vCPU-minutes."]}}